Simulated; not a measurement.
{"formula": "Na3H2F", "space_group": "C2/c", "property": "effective masses", "method": {"name": "r²SCAN without spin–orbit coupling or phonons, as the bare bands' conductivity masses, averaged over each edge's carriers at 300 K", "program": "The DFT code and BoltzTraP2 26.3.1", "known_error": "In our tests against HSE06 with spin–orbit coupling, r²SCAN's mean masses were 8% off for the electrons of 12 semiconductors and 13% off for the holes of nine, which were mostly too light."}, "notes": ["A carrier's mass is the harmonic mean over directions.", "The distance to the next band is the least at one k-point, among the states within 0.1 eV of the edge.", "Coordinates of k are in the reciprocal axes of the conventional cell.", "The remaining notes are on the crystal's structure and ground state.", "The gap in r²SCAN is typically 20 to 30% too narrow, by our tests."], "values": {"electron_mass_mₑ": 0.62, "electron_masses_by_direction_mₑ": {"at 8° from the normal to the bc plane": 0.53, "along b": 0.6, "at 8° from c": 0.77}, "electron_density_of_states_mass_mₑ": 0.98, "effective_density_of_conduction_states_at_300_K_per_cm3": 2.4e+19, "conduction_bottom_at": "near k = (0.71, 0.01, −0.24)", "distance_to_the_next_conduction_band_eV": 0.8, "hole_mass_mₑ": 2.1, "hole_masses_by_direction_mₑ": {"at 8° from [10−1]": 1.3, "along b": 2.1, "at 9° from [101]": 5.3}, "hole_density_of_states_mass_mₑ": 3.8, "effective_density_of_valence_states_at_300_K_per_cm3": 1.9e+20, "valence_top_at": "near k = (0, 0.38, 0)", "distance_to_the_next_valence_band_eV": 0.15}, "structure": {"cell": {"a": 5.786, "b": 9.995, "c": 5.777, "beta": 109.65}, "sites": [["Na", "4c", 0.25, 0.25, 0], ["Na", "8f", 0.2431, 0.0809, 0.5029], ["H", "4e", 0, 0.2489, 0.25], ["H", "4e", 0, 0.5831, 0.25], ["F", "4e", 0, 0.9171, 0.25]], "relaxed_in": "r²SCAN", "starting_structure": "a calculated one from the Alexandria database"}, "ground_state": {"method": "r²SCAN", "program": "dft", "energy_above_hull_meV_per_atom": 6, "magnetic_order": "none"}, "run_times": {"this_property": ["r²SCAN single point with band energies, 2 runs (12 atoms, 63 k-points): 7 s (bands at 2 k-points) and 11 s (bands at 100 k-points) on 4 vCPUs (Intel Xeon).", "r²SCAN single point with band energies, 4 runs (12 atoms, 63 k-points): from 10 s (bands at 278 k-points) to 17 s (bands at 249 k-points) on 16 vCPUs (Intel Xeon), summing to 53 s.", "BoltzTraP2, band interpolation and Boltzmann transport (12 atoms, 3 bands, 587 irreducible k-points): 13 s on 4 vCPUs (AMD EPYC).", "Together these used 16 vCPU-minutes."]}}